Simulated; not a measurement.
{"formula": "BP", "space_group": "R-3m", "property": "refractive index and optical absorption", "method": {"name": "r²SCAN by independent particles, moved to HSE06's gap, without excitons, local fields, phonons or spin–orbit coupling", "program": "dft", "known_error": "In our tests on 54 crystals with direct gaps over 1.2 eV, it missed the refractive index measured below the gap by 3% on average, while Abbe numbers were about a quarter too high, and absorption near the edge was often only half the measured."}, "notes": ["The onsets share the error of HSE06's gap. In our tests on 150 semiconductors to which it gave 1 to 4 eV, HSE06 missed the measured gap by 0.3 eV on average, and was up to about 1 eV too narrow in ionic ones.", "Coordinates of k are in the reciprocal axes of the conventional cell."], "caution": "Some of these results are doubtful; see the notes after them.", "values": {"refractive_index_at_long_wavelengths": 2.95, "electronic_permittivity": 8.68, "refractive_index_at_589_nm": 3.1, "refractive_index_at_589_nm_by_polarisation": {"across c": 3.05, "along c": 3.18}, "birefringence_at_long_wavelengths": 0.104, "birefringence_at_589_nm": 0.128, "abbe_number": null, "onset_of_direct_absorption_at_1_per_μm_eV": 3.5, "onset_above_band_gap_eV": 2.03, "onset_of_direct_absorption_at_10_per_μm_eV": 4.06, "direct_absorption_at_589_nm_per_μm": 0, "efficiency_of_an_ideal_solar_cell_0.5_μm_thick_by_direct_absorption_percent": 0.5}, "measured": ["Measured on BP (zinc-blende, F-43m): electronic permittivity 8.2.", "Measured on BP (F-43m): electronic permittivity 7.8 (300 K).", "Measured on BP (zincblende, F-43m): electronic permittivity 8.6.", "Measured on BP (F-43m): refractive index 2.98 (single crystal, Brewster angle at 778 nm).", "Measured on BP (F-43m): refractive index 3.32 (at 488 nm, 298 K, Brewster angle).", "Measured on BP (F-43m): refractive index 3.25 (at 589 nm).", "Measured on BP (F-43m): refractive index 3.34 (at 458 nm, 298 K, Brewster angle).", "Measured on BP (F-43m): refractive index 3.26 (at 514.5 nm, 298 K, Brewster angle).", "Measured on BP (zincblende, F-43m): refractive index 3.1 (visible range)."], "structure": {"cell": {"a": 3.213, "c": 15.731}, "sites": [["B", "6c", 0, 0, 0.0564], ["P", "6c", 0, 0, 0.43]], "relaxed_in": "r²SCAN", "starting_structure": "a calculated one from the Alexandria database"}, "ground_state": {"method": "r²SCAN", "program": "dft", "energy_above_hull_meV_per_atom": 107, "magnetic_order": "none"}, "notes_on_the_results": {"notes": ["Every transition is moved up by 0.57 eV, which makes the least direct gap 3.32 eV, as in HSE06. The band gap in HSE06 is 1.48 eV, and without phonons nothing is absorbed between the two.", "The transition across r²SCAN's least direct gap, at the zone-boundary point k = (0, 0.5, 1), is weak: its Kane energy 2|p|²/m is 0.93 eV, as a mean over polarisations (1.3 across c and 0.26 along c). The first transition at that point whose mean Kane energy is 1 eV or more lies 2.54 eV higher.", "Some polarisation reaches 1 per μm at 3.40 eV, and at 3.66 eV all of them do, a spread of 0.26 eV. By axis, it is first reached at 3.40 eV across c and 3.66 eV along c.", "Up to 10 eV, the mean ε₂, smoothed by 0.1 eV, has a peak of 32 at 6.7 eV.", "The mean index rises by 0.1189 from 656 to 486 nm, for an Abbe number of 17.7, which doesn't count, since with phonons the crystal would absorb some of that light across its indirect gap.", "Sunlight (AM1.5G) offers 29.8 mA/cm² above the band gap of 1.48 eV, of which a film 500 nm thick on a mirror, with no reflection at its front, absorbs 0.5 by direct transitions. With only the radiative loss of a perfect absorber with that gap, a film's efficiency would be 0.5%. With so indirect a gap a real film also absorbs with a phonon's help, as silicon does, and could be far more efficient.", "The remaining notes are on the crystal's structure and ground state.", "The crystal lies 107 meV per atom above another structure of this formula, a measured one (COD 9008835) in space group F-43m.", "At its size, the gap in r²SCAN is typically 20 to 40% too narrow, by our tests, and can be under half the real one."]}, "run_times": {"this_property": ["HSE06 single point with band energies (4 atoms, 432 k-points, bands at 1 k-point): 8 s on 16 vCPUs (AMD EPYC).", "r²SCAN single point with independent-particle optics (4 atoms, 864 k-points, 20 bands, k·p interpolation between the k-points): 13 s on 4 vCPUs (AMD EPYC).", "r²SCAN single point with independent-particle optics (4 atoms, 864 k-points, 1 k-point for the optics, 7 empty bands): 4 s on 4 vCPUs (AMD EPYC).", "Together these used 3.3 vCPU-minutes."]}}